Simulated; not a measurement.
{"formula": "YFeO3", "space_group": "C2/m", "property": "refractive index and optical absorption", "method": {"name": "r²SCAN+U by independent particles, moved to HSE06's gap, without excitons, local fields, phonons or spin–orbit coupling", "program": "dft", "known_error": "We have no test on magnets, and in our tests on 54 other crystals with direct gaps over 1.2 eV, it missed the refractive index measured below the gap by 3% on average."}, "notes": ["In a magnet one shift for all transitions is crude, and those within an ion's own shell, which colour many such crystals, are missing. Its magnetic order, with its orbitals, has less symmetry than the given structure, and so adds to any difference between polarisations. Domains, or warmth, would average that part out.", "The onsets share the error of HSE06's gap. In our tests on 44 magnetic insulators of 3d metals, HSE06 missed the measured gap, mostly an edge of absorption, by 0.7 eV on average, and was usually too wide.", "The remaining notes are on the crystal's structure and ground state.", "In our tests on oxides, the gap in r²SCAN with a U missed measured ones by 0.5 eV on average, and was about as often too wide as too narrow.", "r²SCAN+U can choose the wrong magnetic order, or give one to a crystal that really has none."], "structure": {"cell": {"a": 9.534, "b": 4.214, "c": 7.09, "beta": 114.96}, "sites": [["Y", "4i", 0.0528, 0, 0.3016], ["Fe", "4i", 0.3222, 0, 0.9234], ["O", "4i", 0.1612, 0, 0.6404], ["O", "4i", 0.1663, 0, 0.0473], ["O", "4i", 0.4816, 0, 0.8054]], "relaxed_in": "r²SCAN+U (U = 2.5 eV on Fe)", "starting_structure": "a calculated one from the Alexandria database"}, "values": {"refractive_index_at_long_wavelengths": 2.05, "electronic_permittivity": 4.21, "refractive_index_at_589_nm": 2.12, "refractive_index_at_589_nm_by_polarisation": {"at 27° from c": 2.1, "at 51° from a": 2.11, "at 8° from b": 2.15}, "birefringence_at_long_wavelengths": 0.036, "birefringence_at_589_nm": 0.051, "abbe_number": 20, "onset_of_direct_absorption_at_1_per_μm_eV": 3.37, "onset_above_band_gap_eV": 0.21, "onset_of_direct_absorption_at_10_per_μm_eV": 4.35, "direct_absorption_at_589_nm_per_μm": 0, "efficiency_of_an_ideal_solar_cell_0.5_μm_thick_by_direct_absorption_percent": 1.6}, "measured": ["Measured on YFeO3 (Pnma): size of the birefringence 0.034 (single crystal, n_a - n_b, light along c, wavelengths 1100-1800 nm; later compensator data somewhat smaller, polarization rotation spectrum)."], "ground_state": {"method": "r²SCAN+U", "program": "dft", "energy_above_hull_meV_per_atom": 121, "magnetic_order": "antiferromagnetic"}, "notes_on_the_results": {"notes": ["Every transition is moved up by 0.99 eV, which makes the least direct gap 3.20 eV, as in HSE06. The band gap in HSE06 is 3.16 eV, and without phonons nothing is absorbed between the two.", "The transition across r²SCAN+U's least direct gap is forbidden or nearly so: its Kane energy 2|p|²/m is under 0.01 eV. No transition at that point up to 3.0 eV higher has a mean Kane energy of 1 eV.", "Some polarisation reaches 1 per μm at 3.27 eV, and at 3.66 eV all of them do, a spread of 0.38 eV. The first polarisation lies at 14° from b and the last at 39° from a, 56° apart. In between, the strongest absorption falls back to 0.38 per μm, at 3.48 eV.", "Up to 10 eV, the mean ε₂, smoothed by 0.1 eV, has a peak of 4.7 at 5.0 eV.", "Sunlight (AM1.5G) offers 1.2 mA/cm² above the band gap of 3.16 eV, of which a film 500 nm thick on a mirror, with no reflection at its front, absorbs 0.6. With only the radiative loss of a perfect absorber with that gap, a film's efficiency would be 1.6%.", "The remaining notes are on the crystal's structure and ground state.", "The crystal lies 121 meV per atom above another structure of this formula, a measured one (COD 2101386) in space group Pnma."]}, "run_times": {"this_property": ["HSE06 single point with band energies (20 atoms, 30 k-points, bands at 6 k-points, spin-polarised): 75 s on 16 vCPUs (Intel Xeon).", "r²SCAN+U single point with independent-particle optics (20 atoms, 192 k-points, 188 bands, k·p interpolation between the k-points, spin-polarised): 3.5 min on 16 vCPUs (Intel Xeon).", "r²SCAN+U single point with independent-particle optics (20 atoms, 192 k-points, 1 k-point for the optics, 69 empty bands, spin-polarised): 80 s on 16 vCPUs (Intel Xeon).", "Together these used 98 vCPU-minutes."]}}